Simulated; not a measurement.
{"formula": "Zr3Zn2", "space_group": "P4/mmm", "property": "electric field gradients and quadrupole couplings", "method": {"name": "r²SCAN", "program": "dft", "known_error": "In our tests on 74 crystals, 83 quadrupole couplings of various elements lay typically 10% from the measured ones, and within 25% four times in five, though small ones can be far off."}, "notes": ["The gradients are for atoms at rest. Vzz is the tensor's principal value of largest size. A coupling is the size of eQVzz/h, for the isotope's tabulated quadrupole moment Q (Stone, IAEA, INDC(NDS)-0833, 2021). A site's number counts its element's sites in the structure's order."], "caution": "Some of these results are doubtful; see the notes after them.", "structure": {"cell": {"a": 3.304, "c": 17.812}, "sites": [["Zr", "1a", 0, 0, 0], ["Zr", "1d", 0.5, 0.5, 0.5], ["Zr", "2g", 0, 0, 0.1888], ["Zr", "2g", 0, 0, 0.3798], ["Zn", "2h", 0.5, 0.5, 0.0941], ["Zn", "2h", 0.5, 0.5, 0.2833]], "relaxed_in": "r²SCAN", "starting_structure": "a calculated one from the Alexandria database"}, "values": {"sites": {"Zr1": {"Vzz_1e21_V_per_m2": -0.16, "asymmetry": 0.0, "isotope": "91Zr", "quadrupole_coupling_size_MHz": 0.694, "highest_NQR_line_MHz": 0.208}, "Zr2": {"Vzz_1e21_V_per_m2": 0.55, "asymmetry": 0.0, "isotope": "91Zr", "quadrupole_coupling_size_MHz": 2.34, "highest_NQR_line_MHz": 0.702}, "Zr3": {"Vzz_1e21_V_per_m2": 0.22, "asymmetry": 0.0, "isotope": "91Zr", "quadrupole_coupling_size_MHz": 0.949, "highest_NQR_line_MHz": 0.285}, "Zr4": {"Vzz_1e21_V_per_m2": 1.11, "asymmetry": 0.0, "isotope": "91Zr", "quadrupole_coupling_size_MHz": 4.72, "highest_NQR_line_MHz": 1.42}, "Zn1": {"Vzz_1e21_V_per_m2": -0.1, "asymmetry": 0.0, "Vzz_axis": "along c", "isotope": "67Zn", "quadrupole_coupling_size_MHz": 0.28, "highest_NQR_line_MHz": 0.084}, "Zn2": {"Vzz_1e21_V_per_m2": -0.46, "asymmetry": 0.0, "Vzz_axis": "along c", "isotope": "67Zn", "quadrupole_coupling_size_MHz": 1.35, "highest_NQR_line_MHz": 0.405}}}, "ground_state": {"method": "r²SCAN", "program": "dft", "energy_above_hull_meV_per_atom": 14, "magnetic_order": "none"}, "notes_on_the_results": {"notes": ["At Zr1, Zr2, Zr3 and Zr4, a coarser mesh of k-points may change the gradient by up to a quarter, or by 0.04 × 10²¹ V/m² where it is small.", "The remaining notes are on the crystal's structure and ground state.", "Learned potentials relaxed some other structures of this formula and put them higher, and DFT didn't calculate them, so one may still be lower."]}, "run_times": {"this_property": ["r²SCAN single point with electric field gradients (10 atoms, 2,028 k-points): 16 s on 16 vCPUs (AMD EPYC).", "r²SCAN single point with electric field gradients (10 atoms, 968 k-points): 45 s on 4 vCPUs (AMD EPYC).", "Together these used 7.3 vCPU-minutes."]}}